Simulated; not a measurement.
{"formula": "Ba2RhO4", "space_group": "I4_1/acd", "property": "phonon spectrum", "method": {"name": "harmonic phonons by finite displacements in r²SCAN", "program": "The DFT code for the forces and phonopy 4.13 for the interpolation, with our own scripts for the force constants and sums", "known_error": "In our tests on crystals that r²SCAN makes magnetic metals, the highest optical frequency at Γ, without any longitudinal shift, was typically 4% from the measured one and at worst 19% (12 crystals), but it gave a stable ferromagnet (hcp Co) a large imaginary mode in two programs."}, "notes": ["The force constants are from frozen waves at 4 distinct wavevectors, on a superlattice that is at least 11 Å across. The softest waves were calculated again with more k-points.", "The electrons are smeared by 0.15 eV, which weakens any anomaly that comes from the Fermi surface.", "The sums over the modes are given whether or not the crystal survives to each temperature, and leave out anharmonicity, thermal expansion, the electrons' part and the spins' part.", "The k-points can move a metal's low modes far: in our tests a denser mesh raised one by half in one metal, and made a large imaginary one real in another.", "The spectrum is that of this magnetic state, and weak moments that the real metal lacks could hide an instability.", "An instability that the Fermi surface causes between the calculated wavevectors could be missed, as could a weak one to a uniform strain.", "The Debye temperature is that of a Debye spectrum with the same mean frequency, and can lie far from the usual one, which rests on the sound waves.", "The dispersion's lines are in the reciprocal axes of the conventional cell, and run from Γ up to the wave that doubles the primitive cell. A point with * is interpolated, which is least sure for the lowest branches, and can make a real mode imaginary.", "Wavevectors q are in the reciprocal axes of the conventional cell.", "The remaining notes are on the crystal's structure and ground state.", "Without a U, r²SCAN can turn an insulating oxide or halide with moments into a metal.", "r²SCAN can give a metal moments that are too large, or that the real one lacks, and can choose the wrong order."], "caution": "Some of these results are doubtful; see the notes after them.", "values": {"has_imaginary_modes": false, "highest_frequency_cm-1": 610, "optical_frequencies_at_gamma_cm-1": [48, 48, 75, 75, 78, 80, 90, 90, 98, 103, 103, 103, 103, 105, 105, 117, 117, 118, 118, 123, 123, 126, 134, 134, 135, 135, 153, 158, 158, 159, 159, 161, 161, 212, 212, 218, 218, 219, 219, 240, 241, 243, 243, 246, 246, 256, 256, 257, 257, 300, 300, 300, 300, 307, 307, 308, 312, 312, 313, 313, 313, 328, 328, 328, 328, 409, 410, 410, 422, 432, 432, 483, 485, 485, 485, 485, 518, 568, 568, 609, 609], "frequencies_at_zone_boundary_cm-1": {"q = (0, 0, 1)": [30, 30, 30, 30, 56, 56, 84, 84, 85, 85, 89, 89, 99, 99, 104, 104, 107, 107, 117, 117, 122, 122, 124, 124, 134, 134, 134, 134, 141, 141, 145, 145, 165, 165, 170, 170, 212, 212, 217, 217, 219, 219, 240, 240, 244, 244, 244, 244, 254, 254, 259, 259, 298, 298, 303, 303, 307, 307, 312, 312, 312, 312, 313, 313, 325, 325, 330, 330, 415, 415, 416, 416, 428, 428, 485, 485, 485, 485, 499, 499, 568, 568, 610, 610], "q = (1/2, 0, 1/2)": [66, 66, 74, 74, 79, 79, 79, 79, 92, 92, 97, 97, 98, 98, 102, 102, 107, 107, 111, 111, 123, 123, 129, 129, 168, 168, 169, 169, 171, 171, 172, 172, 176, 176, 182, 182, 187, 187, 189, 189, 203, 203, 207, 207, 221, 221, 223, 223, 268, 268, 270, 270, 290, 290, 292, 292, 320, 320, 323, 323, 334, 334, 337, 337, 356, 356, 361, 361, 420, 420, 421, 421, 464, 464, 468, 468, 557, 557, 558, 558, 564, 564, 564, 564], "q = (1/2, 1/2, 0)": [77, 77, 77, 77, 82, 82, 84, 84, 85, 85, 85, 85, 99, 99, 104, 104, 112, 112, 115, 115, 135, 135, 136, 136, 153, 153, 154, 154, 157, 157, 157, 157, 183, 183, 184, 184, 195, 195, 196, 196, 224, 224, 225, 225, 255, 255, 256, 256, 263, 263, 263, 263, 272, 272, 272, 272, 333, 333, 333, 333, 359, 359, 359, 359, 371, 371, 372, 372, 430, 430, 438, 438, 445, 445, 452, 452, 483, 483, 483, 483, 597, 597, 597, 597]}, "dispersion_cm-1": {"(ζ, 0, 0)": {"ζ = 0": [0, 0, 0, 48, 48, 75, 75, 78, 80, 90, 90, 98, 103, 103, 103, 103, 105, 105, 117, 117, 118, 118, 123, 123, 126, 134, 134, 135, 135, 153, 158, 158, 159, 159, 161, 161, 212, 212, 218, 218, 219, 219, 240, 241, 243, 243, 246, 246, 256, 256, 257, 257, 300, 300, 300, 300, 307, 307, 308, 312, 312, 313, 313, 313, 328, 328, 328, 328, 409, 410, 410, 422, 432, 432, 483, 485, 485, 485, 485, 518, 568, 568, 609, 609], "ζ = 1/2*": [64, 71, 71, 74, 77, 77, 80, 84, 92, 92, 95, 97, 98, 100, 102, 105, 105, 107, 111, 112, 121, 126, 127, 130, 167, 168, 168, 169, 170, 172, 172, 172, 175, 178, 179, 185, 185, 188, 189, 190, 202, 205, 206, 208, 221, 222, 222, 223, 268, 269, 269, 270, 289, 290, 290, 292, 319, 322, 322, 324, 332, 337, 337, 337, 356, 358, 358, 363, 420, 421, 421, 421, 463, 466, 466, 469, 557, 557, 558, 558, 564, 564, 564, 564], "ζ = 1": [30, 30, 30, 30, 56, 56, 84, 84, 85, 85, 89, 89, 99, 99, 104, 104, 107, 107, 117, 117, 122, 122, 124, 124, 134, 134, 134, 134, 141, 141, 145, 145, 165, 165, 170, 170, 212, 212, 217, 217, 219, 219, 240, 240, 244, 244, 244, 244, 254, 254, 259, 259, 298, 298, 303, 303, 307, 307, 312, 312, 312, 312, 313, 313, 325, 325, 330, 330, 415, 415, 416, 416, 428, 428, 485, 485, 485, 485, 499, 499, 568, 568, 610, 610]}, "(ζ, ζ, 0)": {"ζ = 0": [0, 0, 0, 48, 48, 75, 75, 78, 80, 90, 90, 98, 103, 103, 103, 103, 105, 105, 117, 117, 118, 118, 123, 123, 126, 134, 134, 135, 135, 153, 158, 158, 159, 159, 161, 161, 212, 212, 218, 218, 219, 219, 240, 241, 243, 243, 246, 246, 256, 256, 257, 257, 300, 300, 300, 300, 307, 307, 308, 312, 312, 313, 313, 313, 328, 328, 328, 328, 409, 410, 410, 422, 432, 432, 483, 485, 485, 485, 485, 518, 568, 568, 609, 609], "ζ = 1/4*": [55, 56, 68, 69, 73, 79, 79, 89, 89, 90, 91, 96, 98, 98, 100, 106, 107, 110, 117, 117, 123, 123, 125, 125, 150, 151, 152, 152, 154, 154, 163, 167, 176, 177, 179, 186, 194, 195, 195, 196, 215, 215, 215, 217, 229, 230, 257, 259, 260, 260, 262, 264, 284, 284, 296, 296, 324, 325, 327, 327, 333, 333, 335, 337, 346, 352, 356, 357, 418, 421, 424, 424, 442, 442, 470, 489, 489, 489, 555, 555, 557, 557, 599, 599], "ζ = 1/2": [77, 77, 77, 77, 82, 82, 84, 84, 85, 85, 85, 85, 99, 99, 104, 104, 112, 112, 115, 115, 135, 135, 136, 136, 153, 153, 154, 154, 157, 157, 157, 157, 183, 183, 184, 184, 195, 195, 196, 196, 224, 224, 225, 225, 255, 255, 256, 256, 263, 263, 263, 263, 272, 272, 272, 272, 333, 333, 333, 333, 359, 359, 359, 359, 371, 371, 372, 372, 430, 430, 438, 438, 445, 445, 452, 452, 483, 483, 483, 483, 597, 597, 597, 597]}, "(0, 0, ζ)": {"ζ = 0": [0, 0, 0, 48, 48, 75, 75, 78, 80, 90, 90, 98, 103, 103, 103, 103, 105, 105, 117, 117, 118, 118, 123, 123, 126, 134, 134, 135, 135, 153, 158, 158, 159, 159, 161, 161, 212, 212, 218, 218, 219, 219, 240, 241, 243, 243, 246, 246, 256, 256, 257, 257, 300, 300, 300, 300, 307, 307, 308, 312, 312, 313, 313, 313, 328, 328, 328, 328, 409, 410, 410, 422, 432, 432, 483, 485, 485, 485, 485, 518, 568, 568, 609, 609], "ζ = 1/2*": [15, 15, 29, 42, 42, 74, 78, 78, 84, 89, 89, 93, 100, 100, 105, 105, 106, 106, 117, 117, 120, 120, 124, 124, 132, 134, 134, 134, 134, 149, 150, 150, 163, 164, 167, 167, 212, 212, 218, 218, 219, 219, 240, 241, 243, 243, 246, 246, 255, 255, 258, 258, 299, 299, 302, 302, 307, 307, 310, 312, 312, 313, 313, 314, 326, 326, 330, 330, 411, 412, 412, 420, 430, 430, 485, 485, 485, 485, 487, 512, 568, 568, 610, 610], "ζ = 1": [30, 30, 30, 30, 56, 56, 84, 84, 85, 85, 89, 89, 99, 99, 104, 104, 107, 107, 117, 117, 122, 122, 124, 124, 134, 134, 134, 134, 141, 141, 145, 145, 165, 165, 170, 170, 212, 212, 217, 217, 219, 219, 240, 240, 244, 244, 244, 244, 254, 254, 259, 259, 298, 298, 303, 303, 307, 307, 312, 312, 312, 312, 313, 313, 325, 325, 330, 330, 415, 415, 416, 416, 428, 428, 485, 485, 485, 485, 499, 499, 568, 568, 610, 610]}}, "density_of_states": {"bin_width_cm-1": 40, "percent_of_modes": [0, 7, 18, 9, 12, 9, 8, 6, 11, 2, 5, 3, 4, 2, 4, 0]}, "mean_frequency_cm-1": 251, "mean_frequency_by_element_cm-1": {"Ba": 109, "Rh": 230, "O": 326}, "debye_temperature_of_the_mean_frequency_K": 481, "widest_gap_cm-1": 37, "branch_groups": [{"branches": 68, "range_cm-1": [0, 372], "kinetic_energy_percent": {"O": 49, "Ba": 35, "Rh": 16}}, {"branches": 16, "range_cm-1": [409, 610], "kinetic_energy_percent": {"O": 93}}], "zero_point_energy_meV_per_atom": 46.6, "vibrational_free_energy_meV_per_atom": {"50 K": 46, "100 K": 44, "200 K": 29, "298 K": 6, "600 K": -105, "1000 K": -311}, "vibrational_entropy_J_per_K_mol_atoms": {"50 K": 2.4, "100 K": 8.1, "200 K": 18.7, "298 K": 26.8, "600 K": 42.9, "1000 K": 55.3}, "isochoric_heat_capacity_J_per_K_mol_atoms": {"50 K": 5.1, "100 K": 11.7, "200 K": 18.7, "298 K": 21.6, "600 K": 24.0, "1000 K": 24.6}, "isochoric_specific_heat_at_298_K_J_per_g_K": 0.342, "mean_on_site_force_constant_N_per_m": {"Ba": 109, "Rh": 394, "O": 118}, "rms_displacement_along_one_axis_at_298_K_Å": {"Ba": 0.08, "Rh": 0.06, "O": 0.102}, "rms_displacement_along_one_axis_at_0_K_Å": {"Ba": 0.036, "Rh": 0.03, "O": 0.064}, "rms_displacement_by_axis_at_298_K_Å": {"Ba": {"c": 0.077, "perpendicular to c": 0.082}, "Rh": {"c": 0.062, "perpendicular to c": 0.058}, "O": {"c": 0.103, "perpendicular to c": 0.102}}}, "structure": {"origin_choice": 2, "cell": {"a": 5.66, "c": 26.705}, "sites": [["Ba", "16d", 0, 0.25, 0.0527], ["Rh", "8a", 0, 0.25, 0.375], ["O", "16d", 0, 0.25, 0.2983], ["O", "16f", 0.2351, 0.4851, 0.125]], "relaxed_in": "r²SCAN", "starting_structure": "a calculated one from the Alexandria database"}, "ground_state": {"method": "r²SCAN", "program": "dft", "energy_above_hull_meV_per_atom": 10, "magnetic_order": "ferromagnetic", "kind_of_order_is_decided_in_this_method": false}, "notes_on_the_results": {"notes": ["The zone's boundary is listed only where a wave doubles the cell. The softest mode there has 62% of its kinetic energy on Ba, 24% on Rh and 15% on O, and moves the atoms mostly perpendicular to c.", "It's calculated as a metal, without LO–TO splitting, so if the real crystal has a gap, the top of each band of modes may be too low.", "The forces are those of its calculated ferromagnetic order at 0 K.", "The remaining notes are on the crystal's structure and ground state.", "The magnetic order is undecided, since the lowest states are too close to rank with confidence.", "The Rh ions lie on a symmetry axis and, by a rough count from the net moment, may have their d level partly filled. Uniform strains that split it led to no clearly lower state, but no run started from a Jahn–Teller distortion that alternates from ion to ion. So r²SCAN could have missed a gap that needs such a distortion, or an order of the orbitals or charges.", "The ground state leaves out spin–orbit coupling, which is strong on Rh, and can change or remove the moments, and with them the order and any gap."]}, "run_times": {"this_property": ["r²SCAN single point, 55 runs (spin-polarised): from 38 s (28 atoms, 512 k-points) to 9.7 min (56 atoms, 100 k-points) on 16 vCPUs, summing to 4.1 h.", "r²SCAN single point, 7 runs (56 atoms, 256 k-points, spin-polarised): 6.5 to 12 min each on 32 vCPUs (Intel Xeon), summing to 66 min.", "phonopy, phonon spectrum and thermal properties from given force constants (28 atoms): 3 s on 4 vCPUs (AMD EPYC).", "phonopy, phonon density of states from given force constants (28 atoms): 2 s on 4 vCPUs (AMD EPYC).", "phonopy, phonon dispersion from given force constants (28 atoms): 2 s on 4 vCPUs (AMD EPYC).", "Together these used 100 vCPU-hours."]}}